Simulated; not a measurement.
{"step": "RhF4* → RhF3* + F*", "face": "RhAl(110)", "about": "Part of a network of reactions for the thermal atomic layer deposition of RhAl on itself. The slab was cut from the crystal at rev-vdW-DF2's lattice (a = 2.990 Å), and is 6.4 Å thick, with its lowest 50% of atoms held and Al and Rh outermost. In rev-vdW-DF2 it had the lowest surface energy of 8 endings of 5 low-index faces that aren't polar, each in its smallest cell, at chemical potentials midway between those of the film's equilibria with its two neighbouring solids. In rev-vdW-DF2's tests of this slab with Cl, CO and an adatom, a finer k-mesh than the energies' moved an energy of adsorption by up to 0.04 eV (2.3%), a wider cell (where the site was the same) by 0.009 eV (0.5%), and more held layers by 0.06 eV (3.7%), where the percentages are of those energies' mean size.", "method": "Plane-wave PAW DFT in our DFT code. rev-vdW-DF2 made the structures and vibrations, from starts that learned potentials proposed, and r²SCAN+rVV10, optB88-vdW and RPBE are single points on those structures. optB88-vdW is close kin to rev-vdW-DF2, so their agreement shows little, and RPBE has no dispersion, so it binds large fragments too weakly. A star marks what is adsorbed. Each fragment is alone in its cell on a clean face, where a film that grows is crowded and rough. Energies are electronic, with no zero-point energy unless they say so. The slab is Al32Rh32, with its lowest 32 atoms held, in a cell of 1.01 nm² by 22.5 Å, with a dipole correction. Its k-mesh is 2×2 shifted for structures and 3×3 for energies, which are extrapolated from a Gaussian smearing of 0.2 eV. Each energy had a search for lower electronic states. rev-vdW-DF2's also tested for a magnet, and the other methods have spin only where it found one. Wavenumbers are with the slab held still, so by the reduced mass the stretch of a bond to one of its atoms is too low, by up to about half where that atom is much the lighter. Reactants and products are each at their lowest found, and apart, from runs that aren't among those timed here. Atoms count as bonded within 1.22 times the sum of their covalent radii plus 0.1 Å, and hollows of different stacking aren't told apart.", "search": "The learned potential PET-MAD began 18 scans and 40 guesses with the bonds half made, and refined the lowest, which it also tried at 24 other places. Another learned potential climbed from 32 copies of the lowest tops. DFT tried 3 of the lowest paths, and a lower one may exist. Moves between sites and conformers are taken to be faster than the step. One calculator jumped between all these structures, which is the likely cause of any warning on its trajectory's energy.", "known_errors": ["Against 15 barriers of small molecules on Ru, Rh, Ir and NiAl, derived from measurements (three are those of functionals that match molecular beams, one of them RPBE), the mean absolute error was 0.41 eV (46% of the mean size) in rev-vdW-DF2, 0.50 (55%) in r²SCAN+rVV10, 0.35 (39%) in optB88-vdW and 0.16 (18%) in RPBE. On average rev-vdW-DF2 put the 7 from the gas 0.56 eV (77%) too low, the 5 splittings on the surface 0.29 eV (31%) too low and the 3 recombinations 0.28 eV (22%) too high. In rev-vdW-DF2, 29 differences between them of over 0.2 eV (0.87 on average) were 58% off, and 86% had the right sign. So rev-vdW-DF2 missed our pass mark (0.2 eV and 25%, with differences under 50% off and 85% right in sign). RPBE met it. Trends between faces are barely tested. No measured case had a halogen, a precursor or a large ligand, or was on Mo or a silicide.", "In all 26 whole reactions that were checked against tabulated enthalpies (of metal halides, carbonyls and RuO₄), all four methods put the way from the gaseous precursor to the film too far uphill, by a mean 1.6 to 1.9 eV a molecule (47% to 57% of the mean size). Their spread doesn't show this error, and how it's shared among the steps is unknown.", "A random 162 steps were searched again on PET-MAD alone, about three times as hard and from another seed. In rev-vdW-DF2 its top was over 0.1 eV lower (about 14% of a typical barrier) in 24, and that much higher in 11. Only 10 of the lower ones were converged saddles that lead to the products, and those were at most 0.5 eV lower.", "As a test of the program alone, VASP made r²SCAN+rVV10 single points on the same structures for 1099 steps of smaller fragments without spin. Its barriers differed from our DFT code's by a mean 0.004 eV (0.6% of their mean size), and by at most 0.03."], "outcome": "The top is a saddle that was converged on DFT's forces, with a negative curvature along its mode. DFT relaxations from its two sides gave the structures before and after it. Those could stop at 0.05 eV/Å, so either may be a shelf and no true minimum.", "top_above_the_reactants_eV": {"r²SCAN+rVV10": 0.35, "optB88-vdW": 0.39, "RPBE": 0.22}, "reaction_energy_eV": {"rev-vdW-DF2": 0.51, "r²SCAN+rVV10": 0.67, "optB88-vdW": 0.63, "RPBE": 0.25, "range": "0.42 eV, 82% of their mean size (0.16 eV without RPBE)", "signs": "agree"}, "rates": {"about": "By transition-state theory, at kT/h over the highest in free energy of the top and the two sides, with no tunnelling, diffusion or count of equivalent paths. Where two fragments meet, a constant is per site, and is to be multiplied by both coverages. The adsorbate's atoms vibrate harmonically on a rigid slab, with imaginary modes and those under 50 cm⁻¹ raised to that, which understates the entropy of what is loosely bound.", "°C": [200, 300, 400], "forward": {"rev-vdW-DF2_zero_point_change_to_the_top_eV": -0.04, "rev-vdW-DF2_prefactor_over_the_top_at_300_°C_per_s": "7.2e+13", "log10_rate_constant_per_s": {"rev-vdW-DF2": [9.1, 10.2, 10.9], "r²SCAN+rVV10": [7.4, 8.7, 9.7], "optB88-vdW": [7.8, 9.0, 9.9], "RPBE": [11.9, 12.3, 12.6], "range": [4.5, 3.6, 2.9], "range_without_RPBE": [1.7, 1.5, 1.2]}}, "backward": {"rev-vdW-DF2_zero_point_change_to_the_top_eV": -0.03, "rev-vdW-DF2_prefactor_over_the_top_at_300_°C_per_s": "2.6e+12", "log10_rate_constant_per_s": {"rev-vdW-DF2": [13.0, 13.1, 13.1], "r²SCAN+rVV10": [13.0, 13.1, 13.1], "optB88-vdW": [13.0, 13.1, 13.1], "RPBE": [13.0, 13.0, 12.9], "range": [0.0, 0.1, 0.2], "range_without_RPBE": [0.0, 0.0, 0.0]}}}, "in_rev-vdW-DF2": {"apart": {"RhF4*": "Rh to 1 Rh; F to 1 Al (×4)", "RhF3*": "Rh to 2 Al and 2 Rh; F to 1 Al (×2)", "F*": "F to 1 Al"}, "along_the_path": {"before": {"eV_against_the_top_on_the_structures_mesh": -0.41, "parting_Rh1–F3_Å": 2.07, "bonded": "Rh to 1 Rh; F to 1 Al (×4)"}, "top": {"eV_against_the_top_on_the_structures_mesh": 0.0, "parting_Rh1–F3_Å": 3.02, "bonded": "Rh to 2 Al and 1 Rh; F to 1 Al (×4)"}, "after": {"eV_against_the_top_on_the_structures_mesh": -0.89, "parting_Rh1–F3_Å": 4.26, "bonded": "Rh to 2 Al and 2 Rh; F to 1 Al (×4)"}}, "at_the_top": {"bonds_to_the_slab_Å": {"Rh1–Rh(s)": [2.53], "Rh1–Al(s)": [2.92, 3.07], "F2–Al(s)": [1.78], "F3–Al(s)": [1.71], "F4–Al(s)": [1.76], "F5–Al(s)": [1.8]}, "own_bonds_Å": {"Rh1–F2": 2.19, "Rh1–F4": 2.38, "Rh1–F5": 2.15}, "bader_charge_e": -2.7, "bader_charges_e": {"Rh1": 0.64, "F2": -0.82, "F3": -0.87, "F4": -0.84, "F5": -0.81}, "work_function_eV": {"clean": 5.05, "with_it": 5.57}, "d_band_centre_of_the_bonded_atoms_when_clean_eV": -1.61, "moment_of_the_cell_μB": 1.3, "largest_move_of_a_slab_atom_Å": 0.31, "wavenumbers_cm-1": "80i 56 74 82 92 127 156 174 188 274 292 413 435 451 527", "structure_Å": "Rh1 0.00 0.00 2.11; F2 2.14 -0.44 1.95; F3 -2.92 -0.71 1.91; F4 0.24 -2.36 1.99; F5 -1.20 1.78 2.05; Al(s) 2.14 -0.46 0.17; Al(s) -1.41 2.03 0.29; Rh(s) -0.51 -0.40 -0.33; Al(s) -3.07 -0.43 0.23; Al(s) 0.36 -2.85 0.30"}}, "notes": ["Past the top further bonds part, to give RhF2* + 2 F*, so the path doesn't end at the equation's products, and any backward rate follows only from detailed balance.", "In rev-vdW-DF2, r²SCAN+rVV10, optB88-vdW, RPBE the top lies below the reactants or the products, so the barrier is only the rise to the higher of those."], "run_times": ["a search for a fragment's poses with the learned potential PET-MAD (69 atoms): 295 s on 16 vCPUs (AMD EPYC).", "a search for a step's saddles with the learned potential PET-MAD (69 atoms): 819 s on 16 vCPUs (AMD EPYC).", "rev-vdW-DF2 search for a saddle and its ends in our DFT code, with the learned potential PET-MAD choosing the steps, 2 runs (69 atoms): 455 to 702 s each on 16 vCPUs (AMD EPYC).", "rev-vdW-DF2 relaxation of a slab in our DFT code (64 atoms): 21 s on 16 vCPUs (AMD EPYC).", "rev-vdW-DF2 single point on a slab in our DFT code, with a search for lower electronic states, 3 runs (64 to 69 atoms): 12 to 181 s each on 16 vCPUs (AMD EPYC).", "r²SCAN+rVV10 single point on a slab in our DFT code, with a search for lower electronic states, 2 runs (64 to 69 atoms): 55 to 225 s each on 16 vCPUs (AMD EPYC).", "optB88-vdW single point on a slab in our DFT code, with a search for lower electronic states, 2 runs (64 to 69 atoms): 19 to 174 s each on 16 vCPUs (AMD EPYC).", "RPBE single point on a slab in our DFT code, with a search for lower electronic states, 2 runs (64 to 69 atoms): 16 to 110 s each on 16 vCPUs (AMD EPYC).", "searches for saddles and their ends with a learned potential, and not DFT (69 atoms): 19 s on one shared H100.", "rev-vdW-DF2 force constants of an adsorbate by finite differences in our DFT code (69 atoms): 439 s on 16 vCPUs (AMD EPYC)."]}